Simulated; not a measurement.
{"series": "CH3OH* → CH3* + OH* on Ir(211)", "what_changes": "the layer that covers the face", "about": "These values are gathered from the members' own records, and the series may have further members that aren't given here. A pair of members is compared in the methods that have both. The methods disagree on it if two put it in opposite orders, each by more than any stated margin, and it's otherwise too close to tell if one is within that margin. Signs are counted likewise. A percentage is null where the mean size is within the margin. Agreement between methods doesn't show that they're right.", "quantities": [{"quantity": "the top above the free molecule, in eV", "methods_and_checks": ["Plane-wave PAW DFT. rev-vdW-DF2 made the structures and vibrations, from starts that learned potentials proposed, and r²SCAN+rVV10, optB88-vdW and RPBE are single points on those structures. optB88-vdW is close kin to rev-vdW-DF2, so their agreement shows little. RPBE has no dispersion, so it binds large fragments too weakly, to the slab and to each other. A star marks what is adsorbed. Energies are electronic, with no zero-point energy unless they say so. PET-MAD ran with D3 dispersion. A covered cell keeps its whole layer, and no barrier to getting through that is counted. Against 15 barriers of small molecules on Ru, Rh, Ir and NiAl, derived from measurements (three are those of functionals that match molecular beams, one of them RPBE), the mean absolute error was 0.41 eV (46% of the mean size) in rev-vdW-DF2, 0.50 (55%) in r²SCAN+rVV10, 0.35 (39%) in optB88-vdW and 0.16 (18%) in RPBE. On average rev-vdW-DF2 put the 7 from the gas 0.56 eV (77%) too low, the 5 splittings on the surface 0.29 eV (31%) too low and the 3 recombinations 0.28 eV (22%) too high. In rev-vdW-DF2, 29 differences between them of over 0.2 eV (0.87 on average) were 58% off, and 86% had the right sign. So rev-vdW-DF2 missed our pass mark (0.2 eV and 25%, with differences under 50% off and 85% right in sign). RPBE met it. Trends between faces are barely tested. No measured case had a halogen, a precursor or a large ligand, or was on Mo or a silicide. That check is of clean faces. Among spectators only two values were checked, water's binding among O on Ru and CO's barrier to burning among O on Rh (with 0.44 of a layer, against the measured 0.5), and the mean absolute error was 0.18 eV (20% of the mean size) in rev-vdW-DF2, 0.33 (37%) in r²SCAN+rVV10, 0.18 (21%) in optB88-vdW and 0.27 (30%) in RPBE. These are too few for a pass."], "members": [{"member": "none", "rev-vdW-DF2": 0.55, "r²SCAN+rVV10": 0.49, "optB88-vdW": 0.51, "RPBE": 1.33}, {"member": "(Cp)*, 3 in the cell, or 1.6 a nm² (Cp is cyclopentadienyl, C5H5)", "rev-vdW-DF2": 0.68, "r²SCAN+rVV10": 0.6, "optB88-vdW": 0.67, "RPBE": 1.5}, {"member": "(EtCp)*, 3 in the cell, or 1.6 a nm² (EtCp is ethylcyclopentadienyl, C7H9)", "rev-vdW-DF2": 0.62, "r²SCAN+rVV10": 0.56, "optB88-vdW": 0.54, "RPBE": 1.52}, {"member": "(MeCp)*, 3 in the cell, or 1.6 a nm² (MeCp is methylcyclopentadienyl, C6H7)", "note": "Its own record lists doubts.", "rev-vdW-DF2": 0.67, "r²SCAN+rVV10": 0.57, "optB88-vdW": 0.65, "RPBE": 1.49}, {"member": "acac*, 3 in the cell, or 1.6 a nm² (acac is acetylacetonate, C5H7O2)", "note": "Its own record lists doubts. ", "rev-vdW-DF2": 0.7, "r²SCAN+rVV10": 0.62, "optB88-vdW": 0.68, "RPBE": 1.37}, {"member": "hfac*, 3 in the cell, or 1.6 a nm² (hfac is hexafluoroacetylacetonate, C5HO2F6)", "note": "Its own record lists doubts.", "rev-vdW-DF2": 0.11, "r²SCAN+rVV10": -0.01, "optB88-vdW": 0.11, "RPBE": 0.94}, {"member": "CH2CHCH2*, 2 in the cell, or 1.8 a nm²", "rev-vdW-DF2": 0.71, "r²SCAN+rVV10": 0.69, "optB88-vdW": 0.63, "RPBE": 1.59}, {"member": "CO*, 10 in the cell, or 9.1 a nm²", "note": "On the lowest proposed path DFT couldn't converge this step's saddle, so the barrier is only an estimate, which may be too high or too low.", "rev-vdW-DF2": 1.14, "r²SCAN+rVV10": 0.94, "optB88-vdW": 1.18, "RPBE": 2.55}, {"member": "F*, 14 in the cell, or 12.8 a nm²", "note": "Its own record lists doubts.", "rev-vdW-DF2": 0.21, "r²SCAN+rVV10": 0.38, "optB88-vdW": 0.2, "RPBE": 1.27}], "agreement": {"margin": 0.05, "all methods but RPBE": {"on_each_member's_sign": {"agree": 8, "disagree": 0, "too_close_to_tell": 1}, "on_each_pair's_order": {"agree": 27, "disagree": 0, "too_close_to_tell": 9}}, "all methods": {"on_each_member's_sign": {"agree": 8, "disagree": 0, "too_close_to_tell": 1}, "on_each_pair's_order": {"agree": 25, "disagree": 1, "too_close_to_tell": 10}}, "r²SCAN+rVV10 against rev-vdW-DF2": {"on_each_member's_sign": {"agree": 8, "disagree": 0, "too_close_to_tell": 1}, "on_each_pair's_order": {"agree": 28, "disagree": 0, "too_close_to_tell": 8}, "mean_difference": -0.0611, "mean_absolute_difference_as_percent_of_the_mean_size": 16.5, "mean_absolute_difference_in_changes_between_members_as_percent_of_their_mean_size": 31.4}, "optB88-vdW against rev-vdW-DF2": {"on_each_member's_sign": {"agree": 9, "disagree": 0}, "on_each_pair's_order": {"agree": 28, "disagree": 0, "too_close_to_tell": 8}, "mean_difference": -0.0244, "mean_absolute_difference_as_percent_of_the_mean_size": 5.6, "mean_absolute_difference_in_changes_between_members_as_percent_of_their_mean_size": 13.2}, "RPBE against rev-vdW-DF2": {"on_each_member's_sign": {"agree": 9, "disagree": 0}, "on_each_pair's_order": {"agree": 26, "disagree": 1, "too_close_to_tell": 9}, "mean_difference": 0.908, "mean_absolute_difference_as_percent_of_the_mean_size": 151.6, "mean_absolute_difference_in_changes_between_members_as_percent_of_their_mean_size": 67.2}}}]}